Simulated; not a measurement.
{"formula": "LaCuZnFeO6", "space_group": "Pc", "property": "magnetic ground state among collinear orders", "method": {"name": "r²SCAN+U (U = 2.5 eV on Fe)", "program": "dft", "known_error": "On oxides and halides with a U in our tests, it told rightly whether a magnet has a net moment or is an antiferromagnet in 158 of 184, missed measured ordered moments by 0.3 μB on average, and gave an order to 10 of 11 that really have none. Its competing phases and elements may have used any of our builds. Put on one zero, their energies agreed within 0.13 meV per atom in nine of ten, but about one magnetic run in fifty ended in another state."}, "notes": ["The moments are spins alone, and a site's is that within a sphere whose radius is about 0.4 of its atom's shortest bond.", "A label such as O3 counts that element's sites, in the structure's order.", "r²SCAN binds monovalent Cu in oxides too weakly against divalent Cu and the metal, by about 0.1 eV for each Cu atom in our test against measurement. So it makes Cu₂O unstable against CuO and Cu, though the real one is stable.", "In our tests on oxides, the gap in r²SCAN with a U missed measured ones by 0.5 eV on average, and was about as often too wide as too narrow."], "caution": "Some of these results are doubtful; see the notes after them.", "structure": {"cell": {"a": 5.143, "b": 5.344, "c": 9.35, "beta": 120.48}, "sites": [["La", "2a", 0, 0.2331, 0], ["Cu", "2a", 0.2457, 0.2495, 0.7503], ["Zn", "2a", 0.4267, 0.2682, 0.4853], ["Fe", "2a", 0.7219, 0.2536, 0.2475], ["O", "2a", 0.0616, 0.5008, 0.81], ["O", "2a", 0.08, 0.0239, 0.305], ["O", "2a", 0.4139, 0.4831, 0.6783], ["O", "2a", 0.4389, 0.0357, 0.6778], ["O", "2a", 0.5827, 0.2631, 0.0275], ["O", "2a", 0.7874, 0.2448, 0.4598]], "relaxed_in": "r²SCAN+U (U = 2.5 eV on Fe)", "starting_structure": "a calculated one from the Alexandria database"}, "values": {"magnetic_order": "antiferromagnetic", "kind_of_order_is_decided_in_this_method": true, "net_moment_μB_per_formula_unit": 0.0, "site_moments_μB": {"Fe": [3.27, -3.27], "O3": [0.04, -0.04], "O4": [0.03, -0.03], "O6": [0.06, -0.06]}, "list_of_orders": [{"order": "the ground state's order (spins opposed in all of the Fe–Fe pairs at 5.14 Å, none at 5.35 Å and all at 5.36 Å)", "energy_meV_per_magnetic_atom": -15.1}, {"order": "spins opposed in all of the Fe–Fe pairs at 5.14 Å, none at 5.35 Å and none at 5.36 Å", "energy_meV_per_magnetic_atom": -7.7}, {"order": "spins opposed in all of the Fe–Fe pairs at 5.14 Å, all at 5.35 Å and all at 5.36 Å", "energy_meV_per_magnetic_atom": -5.9}, {"order": "spins opposed in all of the Fe–Fe pairs at 5.14 Å, all at 5.35 Å and none at 5.36 Å", "energy_meV_per_magnetic_atom": -3.6}, {"order": "parallel spins", "energy_meV_per_magnetic_atom": 0}]}, "ground_state": {"method": "r²SCAN+U", "program": "dft", "energy_above_hull_meV_per_atom": 138}, "notes_on_the_results": {"notes": ["By their coarse meshes of k-points, the list's energies can be several meV off.", "Spins are opposed in all of the Fe–Fe pairs at 5.14 Å and in none at 5.34 Å. The spins form alternating (1 0 −2) layers, 4.2 Å apart.", "This is the lowest state found from 11 collinear starts. The list's distances and energies, per Fe, are from rougher runs with fewer k-points, on the structure relaxed from parallel spins. With the two compared states relaxed and with the full k-points, this state lies 15.2 meV per Fe below parallel spins. The list leaves out further states, from −0.6 up. In the list, the state at 0 is a metal.", "The electrons with a U may settle in several states, and this is the lowest that a search found in this cell."]}}